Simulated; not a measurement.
{"formula": "In2Se", "space_group": "Pnnm", "property": "band gap", "method": {"name": "HSE06, without phonons or spin–orbit coupling, but for the values that name the coupling", "program": "dft", "known_error": "In our tests HSE06 closed several narrow gaps, of up to 0.3 eV, and an optical one of 0.75 eV. A zero can also be false where the real crystal has a lower symmetry."}, "notes": ["The calculation keeps the crystal's symmetry, so it could miss a gap that needs orbitals or charges to order, or atoms to pair."], "caution": "The crystal's structure or ground state is in some doubt; see the notes after the results.", "structure": {"cell": {"a": 11.355, "b": 15.185, "c": 3.867}, "sites": [["In", "4g", 0.0886, 0.1136, 0], ["In", "4g", 0.1845, 0.4791, 0], ["In", "4g", 0.2573, 0.7481, 0], ["In", "4g", 0.3943, 0.1291, 0], ["Se", "4g", 0.0687, 0.3192, 0], ["Se", "4g", 0.1576, 0.9176, 0]], "relaxed_in": "r²SCAN+rVV10", "starting_structure": "a calculated one from the Materials Project"}, "values": {"band_gap_eV": 0.0, "band_gap_with_spin_orbit_eV": 0.0}, "ground_state": {"method": "r²SCAN+rVV10", "program": "dft", "energy_above_hull_meV_per_atom": 124, "band_gap_eV": 0.0, "magnetic_order": "none"}, "notes_on_the_results": {"notes": ["When HSE06 is made self-consistent with spin–orbit coupling, there is still no gap.", "The remaining notes are on the crystal's structure and ground state.", "Another structure of this formula, one from Alexandria in space group P-3m1, lies 75 meV per atom below the crystal."]}, "run_times": {"this_property": ["HSE06 single point with band energies (24 atoms, 24 k-points, bands at 6 k-points): 6.0 min on 32 vCPUs (AMD EPYC).", "r²SCAN+SOC single point with band energies (24 atoms, 60 k-points, with a search for the band edges over many further k-points): 2.5 min on 16 vCPUs (AMD EPYC).", "HSE06+SOC single point with band energies (24 atoms, 24 k-points, bands at 3 k-points): 5.0 h on 16 vCPUs (AMD EPYC).", "r²SCAN single point (24 atoms, 12 k-points): 20 s on 4 vCPUs (AMD EPYC).", "r²SCAN single point (24 atoms, 162 k-points): 23 s on 16 vCPUs (AMD EPYC).", "r²SCAN single point with band energies (24 atoms, 72 k-points, bands at 84 k-points): 41 s on 16 vCPUs (AMD EPYC).", "Together these used 85 vCPU-hours."]}}